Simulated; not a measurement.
{"formula": "LaPt2AuSi", "space_group": "P4/nmm", "property": "electric field gradients and quadrupole couplings", "method": {"name": "r²SCAN", "program": "dft", "known_error": "These runs use's own PAW data, which differ from the ground state's."}, "notes": ["The gradients are for atoms at rest. Vzz is the tensor's principal value of largest size. A coupling is the size of eQVzz/h, for the isotope's tabulated quadrupole moment Q (Stone, IAEA, INDC(NDS)-0833, 2021). A site's number counts its element's sites in the structure's order.", "Spin–orbit coupling is left out, which can move the gradients at and beside Pt and Au. In our tests it moved some heavy elements' by next to nothing, and Bi's in Bi₂Se₃ by over half."], "caution": "Some of these results are doubtful; see the notes after them.", "structure": {"origin_choice": 2, "cell": {"a": 4.205, "c": 10.997}, "sites": [["La", "2c", 0.25, 0.25, 0.2525], ["Pt", "2a", 0.75, 0.25, 0], ["Pt", "2c", 0.25, 0.25, 0.6739], ["Au", "2b", 0.75, 0.25, 0.5], ["Si", "2c", 0.25, 0.25, 0.8856]], "relaxed_in": "r²SCAN", "starting_structure": "a guess, made by putting other elements into another crystal's structure, and relaxing or resizing it with learned potentials"}, "values": {"sites": {"La": {"Vzz_1e21_V_per_m2": 3.23, "asymmetry": 0.0, "isotope": "139La", "quadrupole_coupling_size_MHz": 16.1, "highest_NQR_line_MHz": 3.45}, "Pt1": {"Vzz_1e21_V_per_m2": -4.5, "asymmetry": 0.0}, "Pt2": {"Vzz_1e21_V_per_m2": -27.0, "asymmetry": 0.0}, "Au": {"Vzz_1e21_V_per_m2": 5.45, "asymmetry": 0.0, "Vzz_axis": "along c", "isotope": "197Au", "quadrupole_coupling_size_MHz": 72.0, "highest_NQR_line_MHz": 36.0}, "Si": {"Vzz_1e21_V_per_m2": -1.63, "asymmetry": 0.0}}}, "ground_state": {"method": "r²SCAN", "program": "dft", "energy_above_hull_meV_per_atom": 0, "magnetic_order": "none"}, "notes_on_the_results": {"notes": ["At Au, a coarser mesh of k-points changes the gradient by 9%.", "By Löwdin's projections in the DFT code, Au's d orbitals hold 9.69 electrons, and dxy + dx²−y² − (dxz + dyz)/2 − dz² is +0.02, with z along the axis of Vzz. These counts move charge from anions to cations, so they compare only between sites with like neighbours, and to about 0.03 electron. A positive imbalance makes Vzz more positive, but uneven p orbitals, which aren't counted, often outweigh it.", "The gradient at Pt1 and Pt2 is what is left of large parts that cancel.", "The gradient at Au is less sure than the known error says. Those of linear gold(I) were 11 to 38% too small, and those of square-planar gold(III) up to 1.9 mm/s off, most of all where the measured one is near zero.", "At La, Pt1, Pt2 and Si, a coarser mesh of k-points may change the gradient by up to a quarter, or by 0.04 × 10²¹ V/m² where it is small.", "We haven't compared a gradient at Pt1 and Pt2 with measurement, so the known error doesn't cover it."]}, "run_times": {"this_property": ["r²SCAN single point with electric field gradients (10 atoms, 1,960 k-points): 90 s on 4 vCPUs (Intel Xeon).", "r²SCAN single point with electric field gradients on a coarser k-mesh as a check (10 atoms, 968 k-points): 48 s on 4 vCPUs (Intel Xeon).", "r²SCAN single point (10 atoms, 432 k-points): 19 s on 4 vCPUs (AMD EPYC).", "Together these used 10 vCPU-minutes."]}}